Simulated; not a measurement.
{"fragment": "Sc(acac)2", "formula": "ScC10H14O4", "abbreviations": {"acac": "acetylacetonate, C5H7O2"}, "face": "ScSi(010)", "about": "Part of a network of reactions for the thermal atomic layer deposition of ScSi on itself. The slab was cut from the crystal at rev-vdW-DF2's lattice (a = 3.975, b = 9.870, c = 3.658 Å), and is 7.6 Å thick, with its lowest 50% of atoms held and Sc and Si outermost. In rev-vdW-DF2 it had the lowest surface energy of 26 endings of 9 low-index faces that aren't polar, each in its smallest cell, at chemical potentials midway between those of the film's equilibria with its two neighbouring solids. In rev-vdW-DF2's tests of this slab with Cl, CO and an adatom, a finer k-mesh than the energies' moved an energy of adsorption by up to 0.01 eV (0.6%), a wider cell (where the site was the same) by 0.007 eV (0.3%), and more held layers by 0.02 eV (1.1%), where the percentages are of those energies' mean size. Its low work function can bring the program's warning of density in the vacuum, but 7.5 Å more vacuum moved the energies of HN(CH₃)₂, CH₃ and Br by at most 0.001 eV (0.1% of their binding).", "method": "Plane-wave PAW DFT. rev-vdW-DF2 made the structures and vibrations, from starts that learned potentials proposed, and r²SCAN+rVV10, optB88-vdW and RPBE are single points on those structures. optB88-vdW is close kin to rev-vdW-DF2, so their agreement shows little, and RPBE has no dispersion, so it binds large fragments too weakly. A star marks what is adsorbed. Each fragment is alone in its cell on a clean face, where a film that grows is crowded and rough. Energies are electronic, with no zero-point energy unless they say so. The slab is Sc44Si44, with its lowest 44 atoms held, in a cell of 1.60 nm² by 25 Å, with a dipole correction. Its k-mesh is 2×2 shifted for structures and 2×2 shifted for energies, which are extrapolated from a Gaussian smearing of 0.2 eV. Each energy had a search for lower electronic states. rev-vdW-DF2's also tested for a magnet, and the other methods have spin only where it found one. Free molecules and solids were relaxed in rev-vdW-DF2 too, in cells and meshes of their own, and each method has one cutoff for them and the slab. Atoms count as bonded within 1.22 times the sum of their covalent radii plus 0.1 Å, and hollows of different stacking aren't told apart. Wavenumbers are with the slab held still, so by the reduced mass the stretch of a bond to one of its atoms is too low, by up to about half where that atom is much the lighter.", "search": "The learned potential PET-MAD relaxed 112 starts, which were made by docking it at random sites. It then tried 96 changes to the lowest. Another learned potential relaxed 144 more starts. DFT relaxed 5 of the proposed structures.", "known_errors": ["Against 9 binding energies of H, O and small molecules on Ru, Rh and Ir, derived from measurements, the mean absolute error was 0.33 eV (29% of the mean size) in rev-vdW-DF2, 0.49 (43%) in r²SCAN+rVV10, 0.33 (29%) in optB88-vdW and 0.29 (25%) in RPBE. In rev-vdW-DF2, all of them were too strong. RPBE's error is mostly that of NH₃ and two alkanes, which it binds too weakly or not at all. In rev-vdW-DF2, 7 differences between them of over 0.2 eV (0.61 on average) were 25% off, and 100% had the right sign. So rev-vdW-DF2 missed our pass mark (0.2 eV and 25%, with differences under 50% off and 85% right in sign). Trends between faces are barely tested. No measured case had a halogen, a precursor or a large ligand, or was on Mo or a compound.", "In all 26 whole reactions that were checked against tabulated enthalpies (of metal halides, carbonyls and RuO₄), all four methods put the way from the gaseous precursor to the film too far uphill, by a mean 1.6 to 1.9 eV a molecule (47% to 57% of the mean size). Their spread doesn't show this error, and how it's shared among the steps is unknown.", "A random 75 early fragments were searched again, about three times as hard and from another seed. In rev-vdW-DF2 that found a state over 0.1 eV lower (3% of a mean formation energy) in 6 of them, by at most 0.8 eV. The larger ones among them had had about 50 to 65 starts on PET-MAD, where later ones have 112."], "formation_energy_eV": {"reaction": "Sc(solid) + 10 CH4(g) + 4 H2O(g) → Sc(acac)2* + 17 H2(g)", "rev-vdW-DF2": 1.64, "r²SCAN+rVV10": 2.63, "optB88-vdW": 0.93, "RPBE": 5.83, "range": "4.90 eV, 178% of their mean size (1.70 eV without RPBE)", "signs": "agree"}, "in_rev-vdW-DF2": {"bonded": "Sc to 4 Sc and 1 Si; O to 1 Sc (×4); C to 1 Sc", "bonds_to_the_slab_Å": {"Sc1–Si(s)": [2.75], "Sc1–Sc(s)": [3.27, 3.3, 3.39, 3.44], "O7–Sc(s)": [2.09], "C10–Sc(s)": [2.48], "O15–Sc(s)": [2.05], "O21–Sc(s)": [2.0], "O29–Sc(s)": [2.01]}, "own_bonds_Å": {"C2–C6": 1.5, "Sc1–O7": 2.15, "C6–O7": 1.39, "C6–C8": 1.37, "C8–C10": 1.46, "C10–C11": 1.52, "Sc1–O15": 2.08, "C10–O15": 1.43, "Sc1–C20": 2.33, "C16–C20": 1.5, "Sc1–O21": 2.2, "C20–O21": 1.36, "Sc1–C22": 2.4, "C20–C22": 1.42, "Sc1–C24": 2.35, "C22–C24": 1.42, "C24–C25": 1.5, "Sc1–O29": 2.23, "C24–O29": 1.36}, "bader_charge_e": -1.87, "bader_charges_e": {"Sc1": 1.72, "C2": 0.02, "C6": 0.42, "O7": -1.24, "C8": -0.06, "C10": 0.17, "C11": 0.03, "O15": -1.19, "C16": 0.04, "C20": 0.41, "O21": -1.25, "C22": -0.12, "C24": 0.42, "C25": 0.04, "O29": -1.25}, "work_function_eV": {"clean": 2.94, "with_it": 3.12}, "d_band_centre_of_the_bonded_atoms_when_clean_eV": 1.38, "largest_move_of_a_slab_atom_Å": 0.24, "wavenumbers_cm-1": "60 62 68 86 89 106 131 138 167 171 174 176 181 204 207 224 233 236 244 254 290 313 319 360 368 378 389 397 412 434 449 474 483 517 560 615 638 782 810 833 863 889 899 939 984 997 1000 1009 1013 1017 1018 1045 1139 1150 1186 1242 1291 1294 1301 1347 1355 1356 1361 1410 1411 1414 1415 1432 1435 1437 1447 1511 1556 2860 2894 2901 2905 2925 2933 2945 2946 2985 3005 3021 3022 3035 3081", "poses_and_their_eV_above_it_on_the_structures_mesh": [["Sc to 4 Sc and 1 Si; O to 1 Sc (×4); C to 1 Sc", 0.0], ["Sc to 4 Sc and 1 Si; C to 1 Sc (×2); O to 1 Sc (×4)", 0.02], ["Sc to 4 Sc and 1 Si; O to 1 Sc (×4)", 0.05], ["Sc to 4 Sc and 1 Si; C to 1 Sc (×4); O to 1 Sc (×4)", 0.3]], "structure_Å": "Sc1 0.00 0.00 2.18; C2 -1.42 -3.95 3.37; H3 -0.96 -4.69 2.68; H4 -2.36 -4.37 3.77; H5 -0.71 -3.83 4.21; C6 -1.65 -2.63 2.69; O7 -0.51 -2.09 2.13; C8 -2.85 -1.97 2.73; H9 -3.66 -2.52 3.22; C10 -3.19 -0.62 2.29; C11 -4.27 0.04 3.14; H12 -5.19 -0.57 3.18; H13 -4.55 1.02 2.72; H14 -3.93 0.19 4.18; O15 -2.06 0.24 2.15; C16 -0.35 2.83 4.22; H17 -0.43 2.54 5.28; H18 -1.37 2.86 3.79; H19 0.05 3.86 4.17; C20 0.51 1.89 3.45; O21 0.58 2.12 2.11; C22 1.24 0.83 4.05; H23 1.06 0.72 5.12; C24 1.96 -0.23 3.46; C25 2.56 -1.36 4.24; H26 2.26 -2.33 3.81; H27 2.24 -1.33 5.30; H28 3.66 -1.31 4.21; O29 2.21 -0.26 2.12; Si(s) 0.18 0.06 -0.57; Sc(s) 2.79 -0.46 0.21; Sc(s) -0.12 -2.60 0.14; Sc(s) 0.52 2.70 0.20; Sc(s) -2.53 0.50 0.18"}, "run_times": ["a search for a fragment's poses with the learned potential PET-MAD (117 atoms): 1,195 s on 16 vCPUs (AMD EPYC).", "relaxations with a learned potential, and not DFT (117 atoms): 33 s on one shared H100.", "rev-vdW-DF2 relaxation of a slab, 6 runs (88 to 117 atoms): 95 to 954 s each on 16 vCPUs (AMD EPYC, Intel Xeon).", "rev-vdW-DF2 single point on a slab, with a search for lower electronic states, 4 runs (88 to 117 atoms): 84 to 279 s each on 16 vCPUs (AMD EPYC, Intel Xeon).", "r²SCAN+rVV10 single point on a slab, with a search for lower electronic states, 2 runs (88 to 117 atoms): 126 to 184 s each on 16 vCPUs (AMD EPYC, Intel Xeon).", "optB88-vdW single point on a slab, with a search for lower electronic states, 2 runs (88 to 117 atoms): 48 to 129 s each on 16 vCPUs (Intel Xeon).", "RPBE single point on a slab, with a search for lower electronic states, 2 runs (88 to 117 atoms): 41 to 42 s each on 16 vCPUs (AMD EPYC).", "rev-vdW-DF2 force constants of an adsorbate by finite differences in the DFT code, 5 runs (117 atoms): 698 to 1,714 s each on 16 vCPUs (AMD EPYC, Intel Xeon)."]}